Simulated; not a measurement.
{"formula": "C16H14MnN8", "space_group": "P2_1/c", "property": "band gap and magnetic moments under pressure", "method": {"name": "r²SCAN+rVV10, from cells of slightly less and more volume with the shape and atoms relaxed, at 0 K", "program": "dft", "known_error": "In our tests of r²SCAN on nine mostly stiff crystals without moments, the gap's dE/d ln V was on average 1.0 eV from the measured one and its dE/dP 7 meV per GPa, though a soft crystal's error per GPa can be many times that, and those tests say nothing of a magnet's slopes."}, "notes": ["Its molecules, chains or layers are only weakly bound to one another, so the modulus, and any slope per GPa, is rough.", "The remaining notes are on the crystal's structure and ground state.", "Without a U, the gap in r²SCAN+rVV10 of a compound with moments on an open d shell can be several times too narrow.", "r²SCAN+rVV10 can choose the wrong magnetic order, or give one to a crystal that really has none."], "caution": "Some of these results are doubtful; see the notes after them.", "structure": {"cell": {"a": 8.342, "b": 13.992, "c": 7.32, "beta": 103.71}, "sites": [["Mn", "2a", 0, 0, 0], ["C", "4e", 0.0877, 0.2185, -0.019], ["C", "4e", 0.1674, 0.5755, 0.9361], ["C", "4e", 0.2075, 0.595, 0.2521], ["C", "4e", 0.1743, 0.1968, 0.521], ["C", "4e", 0.3128, 0.1307, 0.1303], ["C", "4e", 0.3382, 0.1986, 0.6235], ["C", "4e", 0.4074, 0.2123, 0.1775], ["C", "4e", 0.435, 0.1086, 0.6739], ["N", "4e", 0.1166, 0.5406, 0.7887], ["N", "4e", 0.1949, 0.5785, 0.405], ["N", "4e", 0.1547, 0.1329, 0.0352], ["N", "4e", 0.2313, 0.6197, 0.0907], ["H", "4e", -0.0406, 0.218, 0.9043], ["H", "4e", 0.1153, 0.1296, 0.4715], ["H", "4e", 0.3637, 0.0602, 0.1705], ["H", "4e", 0.3789, 0.0642, 0.7651], ["H", "4e", 0.5654, 0.5668, 0.9525], ["H", "4e", 0.4377, 0.623, 0.7522], ["H", "4e", 0.4665, 0.7065, 0.2411]], "relaxed_in": "r²SCAN+rVV10", "starting_structure": "a measured one from the Crystallography Open Database"}, "values": {"gap_slope_with_pressure_meV_per_GPa": -25.0, "gap_slope_with_log_volume_eV": 0.24, "least_direct_gap_slope_with_log_volume_eV": 0.24, "log_moment_slope_with_log_volume": -0.05, "hydrostatic_bulk_modulus_GPa": 9.6}, "ground_state": {"method": "r²SCAN+rVV10", "program": "dft", "energy_above_hull_meV_per_atom": 220, "band_gap_eV": 2.23, "magnetic_order": "antiferromagnetic"}, "notes_on_the_results": {"notes": ["With 2% less and more volume (steps of 0.02 in ln V), and the shape and atoms relaxed, in the same magnetic order, the pressure changes by +0.21 and −0.17 GPa, which is a bulk modulus of 9.6 GPa. Each 1% of volume changes a by 0.81%, b by −0.03% and c by 0.35%, and the angles too.", "The r²SCAN+rVV10 gap changes by −5 meV when squeezed and by +5 meV when stretched, so dE/d ln V is 0.24 eV and dE/dP is −25.0 meV per GPa.", "The gap stays direct, so the least direct gap has nearly the same slope.", "The integral of the spin density's size, which is 0.13 μB per atom, changes by +0.09% when squeezed and by −0.10% when stretched, so d ln m/d ln V is −0.05.", "A slope of under 1 eV in the volume is within the method's error, so even its sign is unsure.", "The remaining notes are on the crystal's structure and ground state.", "The crystal's relaxation moved far from the starting structure.", "Its volume ends 8% smaller and its cell's a ends 12% shorter than in the measured structure from which it began. The calculation leaves out thermal and zero-point expansion.", "The spins lie 7.3 Å or more apart and hardly couple, so they would be paramagnetic at all but the lowest temperatures."]}, "run_times": {"this_property": ["r²SCAN+rVV10 relaxation in a fixed cell, 9 runs (156 atoms, 24 k-points, spin-polarised): from 5.1 min (5 steps) to 17 min (11 steps) on 16 vCPUs (Intel Xeon), summing to 78 min.", "r²SCAN+rVV10 single point with band energies, 3 runs (156 atoms, 24 k-points, bands at 17 k-points, spin-polarised): 1.8 to 2.5 min each on 16 vCPUs (Intel Xeon), summing to 6.6 min.", "Together these used 23 vCPU-hours."]}}